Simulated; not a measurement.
{"formula": "MgCr4O8", "space_group": "R-3m", "property": "magnetocrystalline anisotropy and orbital moments", "method": {"name": "r²SCAN with spin–orbit coupling, by second variation with a local stand-in for r²SCAN's exchange–correlation kernel in the spins' response", "program": "dft", "known_error": "On 20 ferromagnetic metals in our tests, given their measured structures and orders, it had the measured easy direction for 15 and the anisotropy constant within a factor of two for 10, but another order can reverse its sign."}, "notes": ["These values belong to the calculated collinear order, which may well not be the real one, and another order would have others.", "The finest k-mesh has 1,568 points, with 160 empty bands and a smearing of 0.1 eV.", "In the calculated order, spins are parallel out to 2.93 Å, and opposed in all of the Cr1–Cr3 pairs at 2.95 Å and in none of the Cr1–Cr2 pairs at 2.95 Å. An element's sites are numbered as they come in the structure. The real crystal's pattern can be another.", "The remaining notes are on the crystal's structure and ground state.", "r²SCAN+U can choose the wrong magnetic order, or give one to a crystal that really has none."], "caution": "The crystal's structure or ground state is in some doubt; see the notes after the results.", "values": {"anisotropy_constant_MJ_per_m3": null}, "structure": {"cell": {"a": 5.854, "c": 29.025}, "sites": [["Mg", "6c", 0, 0, 0.0635], ["Cr", "6c", 0, 0, 0.25], ["Cr", "9d", 0.5, 0, 0.5], ["Cr", "9e", 0.5, 0, 0], ["O", "6c", 0, 0, 0.1304], ["O", "6c", 0, 0, 0.3637], ["O", "18h", 0.1417, 0.8583, 0.2032], ["O", "18h", 0.1524, 0.8476, 0.7065]], "relaxed_in": "r²SCAN+U (U = 1 eV on Cr)", "starting_structure": "a calculated one from the Open Quantum Materials Database"}, "ground_state": {"method": "r²SCAN+U", "program": "dft", "energy_above_hull_meV_per_atom": 98, "magnetic_order": "ferrimagnetic", "kind_of_order_is_decided_in_this_method": false}, "notes_on_the_results": {"notes": ["None of the figures below is given as a value, since it is an oxide or a halide that comes out as a metal, which is often false and then spoils the anisotropy.", "Spin–orbit coupling is added to the collinear state by second variation. In r²SCAN the spin moments within atomic spheres are Cr1 2.32, Cr2 1.92, Cr3 −2.16, O2 0.10, O3 −0.09 μB. This calculation leaves out the U, so its moments and gap differ from the ground state's. The net spin moment gives μ₀M = 0.17 T.", "The spins come out lying in the plane at right angles to c. Along c they cost 0.0375 meV per magnetic atom more, so K = −0.168 MJ/m³, to within about 0.001 from the k-points and their smearing.", "Orbital moments within atomic spheres, in second variation, with the spins along c and then along a, and positive where parallel to the atom's spin: Cr1 −0.032 and −0.031; Cr2 −0.041 and −0.032; Cr3 −0.024 and −0.034; O2 −0.001 and 0.002; O3 0.003 and 0.001 μB.", "The remaining notes are on the crystal's structure and ground state.", "The magnetic order is undecided, since the lowest states are too close to rank with confidence.", "The crystal comes out as a metal with its U, which suits insulators: a U favours moments, and an order of charges or orbitals that would open a gap can be missed."]}, "run_times": {"this_property": ["r²SCAN single point with force-theorem magnetic anisotropy, 2 runs (26 atoms, 196 k-points, spin-polarised): 70 s and 3.1 min (1,568-point k-mesh for the non-self-consistent bands) on 16 vCPUs (AMD EPYC).", "pymatgen, Ewald sums of magnetic dipoles: 1 s on 4 vCPUs (AMD EPYC).", "Together these used 69 vCPU-minutes."]}}